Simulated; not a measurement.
{"formula": "Hf2Pt9Sn", "space_group": "P4/mmm", "property": "Bader charges", "method": {"name": "r²SCAN, with Bader's analysis of the density", "program": "our DFT code", "known_error": "In our tests on over 100 crystals, our DFT code's and VASP's mean charges of an element differed by 0.01 e in the median, and by about 0.3 e at most, in perchlorates, where our DFT code's match a calculation with all the electrons."}, "notes": ["Sites are numbered by element in the order of the structure's list, and are given only where an element's atoms differ by 0.05 e or more.", "A Bader charge is not an oxidation state: in a salt it's usually smaller, and in an alloy it also counts how the atoms share the space.", "Our own script averages the atoms' charges, and gives any maximum of the density on a bond between two like atoms of a non-metal or metalloid to those atoms.", "Electrons between the atoms, as in an electride, count as an atom's unless the density has a maximum there.", "The values leave out spin–orbit coupling."], "values": {"mean_charges_e": {"Hf": 2.01, "Pt": -0.58, "Sn": 1.18}, "charges_of_unlike_sites_e": {"Pt1": -0.49, "Pt2": -0.66, "Pt3": -0.62, "Pt4": -0.54}, "mean_basin_volumes_Å3": {"Hf": 11.3, "Pt": 17.5, "Sn": 14.0}}, "structure": {"cell": {"a": 4.011, "c": 12.06}, "sites": [["Hf", "2g", 0, 0, 0.3338], ["Pt", "1c", 0.5, 0.5, 0], ["Pt", "2e", 0, 0.5, 0.5], ["Pt", "2h", 0.5, 0.5, 0.3346], ["Pt", "4i", 0, 0.5, 0.1713], ["Sn", "1a", 0, 0, 0]], "relaxed_in": "r²SCAN", "starting_structure": "a calculated one from the Alexandria database"}, "ground_state": {"method": "r²SCAN", "program": "our DFT code", "energy_above_hull_meV_per_atom": 0, "magnetic_order": "none"}, "run_times": {"this_property": ["Our DFT code, r²SCAN single point with Bader charges (12 atoms, 432 k-points): 35 s on 4 vCPUs (AMD EPYC)."]}}